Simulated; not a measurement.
{"formula": "La4YN5", "space_group": "I4", "property": "refractive index and optical absorption", "method": {"name": "r²SCAN by independent particles, moved to HSE06's gap, without excitons, local fields, phonons or spin–orbit coupling", "program": "dft", "known_error": "In our tests on 54 crystals with direct gaps over 1.2 eV, it missed the refractive index measured below the gap by 3% on average, while Abbe numbers were about a quarter too high, and absorption near the edge was often only half the measured."}, "notes": ["r²SCAN misplaces the f levels of La, so the transitions from or to them are unreliable.", "The onsets share the error of HSE06's gap. In our tests on 150 semiconductors to which it gave 1 to 4 eV, HSE06 missed the measured gap by 0.3 eV on average, and was up to about 1 eV too narrow in ionic ones.", "Coordinates of k are in the reciprocal axes of the conventional cell."], "caution": "Some of these results are doubtful; see the notes after them.", "values": {"refractive_index_at_long_wavelengths": 2.87, "electronic_permittivity": 8.23, "refractive_index_at_589_nm": 3.24, "refractive_index_at_589_nm_by_polarisation": {"across c": 3.33, "along c": 3.06}, "birefringence_at_long_wavelengths": 0.285, "birefringence_at_589_nm": 0.275, "abbe_number": null, "onset_of_direct_absorption_at_1_per_μm_eV": 1.03, "onset_above_band_gap_eV": 0.01, "onset_of_direct_absorption_at_10_per_μm_eV": 2.15, "direct_absorption_at_589_nm_per_μm": 7.9, "efficiency_of_an_ideal_solar_cell_0.5_μm_thick_by_direct_absorption_percent": 30.8}, "structure": {"cell": {"a": 8.135, "c": 5.432}, "sites": [["La", "8c", 0.1026, 0.2982, 0], ["Y", "2a", 0, 0, 0.4945], ["N", "2a", 0, 0, 0.0728], ["N", "8c", 0.0954, 0.2893, 0.5419]], "relaxed_in": "r²SCAN", "starting_structure": "a calculated one from the Alexandria database"}, "ground_state": {"method": "r²SCAN", "program": "dft", "energy_above_hull_meV_per_atom": 31, "magnetic_order": "none"}, "notes_on_the_results": {"notes": ["Every transition is moved up by 0.46 eV, which makes the least direct gap 1.02 eV, as in HSE06. That is also its band gap.", "The transition across r²SCAN's least direct gap, at the zone-boundary point k = (1, 0, 0), is allowed: its Kane energy 2|p|²/m is 1.29 eV, as a mean over polarisations (1.9 across c and 0.00 along c). That is summed over the 2 transitions within about 0.03 eV of the lowest.", "Some polarisation reaches 1 per μm at 1.02 eV, and at 2.07 eV all of them do, a spread of 1.05 eV. By axis, it is first reached at 1.02 eV across c and 2.07 eV along c.", "Up to 8 eV, the mean ε₂, smoothed, has peaks of 5.9 at 3.4 eV, 7.0 at 6.2 eV and 6.8 at 7.2 eV.", "Light of 589 nm lies above the direct gap, so the index there is the real part of a complex one, which we haven't tested and which can change fast with the wavelength. The mean index rises by 0.0791 from 656 to 486 nm, for an Abbe number of 28.3, which doesn't count, since the crystal absorbs at or near those wavelengths.", "Sunlight (AM1.5G) offers 47.3 mA/cm² above the band gap of 1.02 eV, of which a film 500 nm thick on a mirror, with no reflection at its front, absorbs 46.1. With only the radiative loss of a perfect absorber with that gap, a film's efficiency would be 30.8%.", "Spin–orbit coupling, which is left out, narrows the band gap by 0.09 eV, and may move the onsets by as much.", "The remaining notes are on the crystal's structure and ground state.", "At its size, the gap in r²SCAN is typically 20 to 40% too narrow, by our tests, and can be under half the real one."]}, "run_times": {"this_property": ["HSE06 single point with band energies (10 atoms, 5×5×5 k-mesh, bands at 6 k-points): 42 s on 16 vCPUs (AMD EPYC).", "r²SCAN single point with independent-particle optics, 2 runs (10 atoms, 180 k-points): 25 s (1 k-point for the optics, 68 empty bands) and 10 min (90 empty bands) on 4 vCPUs (AMD EPYC).", "Together these used 53 vCPU-minutes."]}}